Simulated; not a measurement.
{"formula": "Cu2MgAlS4", "space_group": "I-42m", "property": "Bader charges", "method": {"name": "r²SCAN, with Bader's analysis of the density", "program": "our DFT code", "known_error": "In our tests on over 100 crystals, our DFT code's and VASP's mean charges of an element differed by 0.01 e in the median, and by about 0.3 e at most, in perchlorates, where our DFT code's match a calculation with all the electrons."}, "notes": ["A Bader charge is not an oxidation state: in a salt it's usually smaller, and in an alloy it also counts how the atoms share the space.", "Our own script averages the atoms' charges, and gives any maximum of the density on a bond between two like atoms of a non-metal or metalloid to those atoms.", "Electrons between the atoms, as in an electride, count as an atom's unless the density has a maximum there."], "caution": "The crystal's structure or ground state is in some doubt; see the notes after the results.", "structure": {"cell": {"a": 5.362, "c": 10.728}, "sites": [["Cu", "4d", 0, 0.5, 0.25], ["Mg", "2a", 0, 0, 0], ["Al", "2b", 0, 0, 0.5], ["S", "8i", 0.2361, 0.2361, 0.3713]], "relaxed_in": "r²SCAN", "starting_structure": "a calculated one from the Alexandria database"}, "values": {"mean_charges_e": {"Cu": 0.63, "Mg": 1.67, "Al": 2.33, "S": -1.32}, "mean_basin_volumes_Å3": {"Cu": 13.7, "Mg": 6.2, "Al": 5.3, "S": 28.9}}, "ground_state": {"method": "r²SCAN", "program": "our DFT code", "energy_above_hull_meV_per_atom": 40, "magnetic_order": "ferromagnetic", "kind_of_order_is_decided_in_this_method": false}, "notes_on_the_results": {"notes": ["The remaining notes are on the crystal's structure and ground state.", "The magnetic order is undecided, since the lowest states are too close to rank with confidence. DFT often gives a metal weak moments that the real one lacks, so this one's may not be real."]}, "run_times": {"this_property": ["Our DFT code, r²SCAN single point with Bader charges (8 atoms, 600 k-points, spin-polarised): 57 s on 4 vCPUs (AMD EPYC)."]}}